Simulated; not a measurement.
{"title": "Dissociative adsorption, on bare amorphous InGaZnO₄: Hf(NEtMe)₄ dissociates at its bond to NEtMe", "sort": "dissociative adsorption", "process": "Steps of this sort occur in chemical vapour and atomic layer deposition. These molecules and this surface are one of many combinations that were calculated for comparison, and need not be a working process.", "equation": "Hf(NEtMe)₄ → Hf(NEtMe)₃* + NEtMe*", "notation": "A star marks what is bound to the surface. NEtMe is ethylmethylamido.", "surface": "bare amorphous InGaZnO₄", "molecules": ["Hf(NEtMe)₄, tetrakis(ethylmethylamido)hafnium (TEMAH)"], "series": [{"series": "on several surfaces: Hf(NEtMe)₄ dissociates at its bond to NEtMe", "what_changes": "the surface", "here": "bare amorphous InGaZnO₄"}, {"series": "on bare amorphous InGaZnO₄: HfL₄ dissociates at its bond to L", "what_changes": "the ligand L", "here": "NEtMe"}], "method": {"slab": "The slab was cut from a glass that the learned potential PET-MAD-S 1.6 quenched from the melt, and that r²SCAN+rVV10 relaxed to zero stress. Its lower part is held, and carries three split water molecules. That potential placed the water, and annealed the slab, and r²SCAN+rVV10 then chose among several forms. This is one patch of 1.2 nm² of one glass, whose sites differ from each other and from other patches'. For this record DFT relaxed all but the 49 held atoms of the slab's 93 (Ga₁₂In₁₂Zn₁₂H₆O₅₁), in a periodic cell of 10.83 by 10.76 Å at 88° (1.16 nm²) that is 32.5 Å high. Any DFT that went into making the slab beforehand, as for its lattice constants, was done in our DFT code, another plane-wave PAW code.", "dft": "Plane-wave PAW DFT in VASP 6.6.1, with a cutoff of 500 eV, the Γ point alone, Gaussian smearing of 0.01 eV and a dipole correction. Each gas is one molecule in a box, at the same cutoff. The PAW datasets are VASP's C_GW_new, Ga_d, H_GW, Hf_sv_GW, In_d, N_GW_new, O_GW_new and Zn_GW, whose projectors are applied in real space on slabs. Structures were converged on r²SCAN+rVV10's own forces, to 0.03 eV/Å unless a doubt says otherwise, by our optimiser, in which a learned potential only chooses the next point. Each energy is then a single point from a fresh start, with its total moment held at a whole number. Where a closed shell on a slab had orbitals that polarise easily, or a narrow gap, a start with opposed moments was tried too, and a triplet if that won, if the gap was narrow or, in r²SCAN+rVV10, if one atom had filled and empty levels close together. A molecule with a small gap was tried at other total moments. Other methods began from r²SCAN+rVV10's moments, and on a slab kept an open shell's total. The lowest state is given, and that search can miss a lower one. The values in HSE06-D3(BJ), rev-vdW-DF2 and RPBE are such single points on r²SCAN+rVV10's structures, and not those methods' own minima or saddles. RPBE has no dispersion term, so can put a state that dispersion binds, as it does a large adsorbed molecule, far too high. Short launches in RPBE start each run, seed its spins, and print the charges of r²SCAN+rVV10's orbitals, which they then hold still. Their energies and forces, of which VASP can warn, aren't used.", "search": "Paths were searched with the potential PET-MAD (PET-MAD-S 1.6, learned from r²SCAN without spin), with D3(BJ) added. From 16 choices of reacting atoms it relaxed 235 poses with the bonds half made, tried to climb from 50 of them to saddles, and drove the bonds from 20 other starts, and found 14 paths, repeats included. The choices were of these sorts: with the molecule's Hf brought to an O atom bonded to two Ga, and its N to a Zn atom bonded to three O; with the molecule's Hf brought to an O atom bonded to one Ga and one In, and its N to an In atom bonded to four O, across the bond between those; with the molecule's Hf brought to an O atom bonded to one Ga and one In, and its N to a Ga atom bonded to four O; with the molecule's Hf brought to an O atom bonded to two Ga, and its N to a Ga atom bonded to four O, across the bond between those; with the molecule's Hf brought to an O atom bonded to two Ga and one Zn, and its N to a Zn atom bonded to three O, across the bond between those; with the molecule's Hf brought to an O atom bonded to three Zn, and its N to a Zn atom bonded to three O, across the bond between those; with the molecule's Hf brought to an O atom bonded to one Ga and one In, and its N to a Ga atom bonded to four O, across the bond between those; with the molecule's Hf brought to an O atom bonded to one Ga, one In and one Zn, and its N to a Zn atom bonded to three O, across the bond between those. A second learned potential made 191 further searches for saddles and relaxed 200 poses of the adsorbed gas. The path that is given began as the second potential's proposal. 3 of the lowest paths were then tried in DFT. The record gives one that runs downhill from the gas if there is one, and otherwise the lowest, preferring those without side reactions. Each saddle has a negative curvature in DFT, and was followed down on both sides. A lower path, or another reaction altogether, may exist. Any barrier between the gas and the path's start wasn't searched for in DFT.", "zero_point_terms": "They are harmonic, from the vibrations of 18 atoms at and around the reacting bonds, with all the others held. Each is for r²SCAN+rVV10's own states, and needn't suit a method whose value is between others. None is given for a value whose free molecule isn't wholly among those atoms. DFT's are from central differences of 0.03 Å, which soften the turning of an X–H, so that a free H₂'s or HF's reads up to about 200i cm⁻¹. "}, "known_errors": ["This sort of step missed our check against measurements. Against 2 measured activation energies of water's and methanol's sticking on Si(001), with zero-point terms added, r²SCAN+rVV10 was off by 0.45 eV on average (123% of their mean size), and too low in each. On the same structures the error was 0.27 eV (74%) in HSE06-D3(BJ), 0.33 eV (92%) in rev-vdW-DF2, 0.15 eV (40%) in RPBE. An apparent activation energy of sticking is only a rough measure of the saddle's energy from the gas. No precursor was checked. These checks, and any counts of repeated searches, are from calculations in our DFT code, another code. On our DFT code's structures for 81 cases, VASP's barriers and energies differed from that code's by a mean 0.016 eV in r²SCAN+rVV10 (1.4% of their mean size), by 0.009 eV or less in HSE06-D3(BJ) and RPBE (under 1%), and by 0.031 eV in rev-vdW-DF2 (3%). In the 38 quickest of 64 cases that were repeated whole, r²SCAN+rVV10's values differed by a median 0.013 eV (1%). But three of those searches ended with another path or site, and had values up to fourfold, or 1.5 eV, apart.", "In 97 random steps of this kind, searched with one potential, a second search with twice the tries found a path more than 0.1 eV lower, or one with no barrier, in 16, where barriers averaged 0.9 eV. Three slower ones hadn't ended, and neither search can find a mechanism that wasn't among its routes.", "In our DFT code, a finer k-mesh moved barriers and reaction energies by under 0.01 eV on average (under 1%), and by 0.17 eV at most.", "Energies are electronic ones, extrapolated to no smearing, with no zero-point, thermal or entropy terms and no spin–orbit coupling. They hold for this slab and coverage, and the slab's size wasn't varied for this case."], "doubts": ["Some of these results are doubtful; see the notes after them."], "reacting_bonds": {"site_and_mechanism": "with the molecule's Hf brought to an O atom bonded to two Ga and one Zn, and its N to a Zn atom bonded to three O, across the bond between those", "bonds_to_form": ["Hf94–O69", "N97–Zn73"], "bonds_to_break": ["Hf94–N97"], "bonds_free_to_break_or_stay": ["O69–Zn73"]}, "outcome": "One saddle was found on the path.", "values": [{"quantity": "barrier", "definition": "The energy of the saddle less that of the adsorbed complex. The path itself starts 0.32 eV above the latter, and no barrier between those two was calculated.", "eV": {"r²SCAN+rVV10": 0.95, "HSE06-D3(BJ)": 1.02, "rev-vdW-DF2": 0.81, "RPBE": 0.82}, "agreement": "The slab's 3 methods with dispersion span 0.21 eV, or 22% of r²SCAN+rVV10's value.", "zero_point_term_to_add_eV": {"r²SCAN+rVV10": -0.01}}, {"quantity": "saddle's energy from the gas", "definition": "The energy of the saddle less that of the reactants apart. It's negative where the saddle lies below the gas's level.", "eV": {"r²SCAN+rVV10": -3.13, "HSE06-D3(BJ)": -3.05, "rev-vdW-DF2": -2.65, "RPBE": 0.08}, "agreement": "The slab's 3 methods with dispersion agree on the sign, and span 0.48 eV, or 15% of r²SCAN+rVV10's value. RPBE, without dispersion, has the opposite sign to r²SCAN+rVV10."}, {"quantity": "reverse barrier", "definition": "The energy of the saddle less that of the path's end.", "eV": {"r²SCAN+rVV10": 0.22, "HSE06-D3(BJ)": 0.31, "rev-vdW-DF2": 0.26, "RPBE": 0.4}, "agreement": "The slab's 3 methods with dispersion span 0.09 eV, or 41% of r²SCAN+rVV10's value.", "zero_point_term_to_add_eV": {"r²SCAN+rVV10": 0.0}}, {"quantity": "adsorption energy", "definition": "The energy of the adsorbed complex less that of the reactants apart. It's negative where the gas binds. The value includes a change of the surface's own, in which O66–Ga81 parted. Only places near the reacting sites were searched.", "eV": {"r²SCAN+rVV10": -4.07, "HSE06-D3(BJ)": -4.07, "rev-vdW-DF2": -3.46, "RPBE": -0.74}, "agreement": "The slab's 3 methods with dispersion agree on the sign, and span 0.61 eV, or 15% of r²SCAN+rVV10's value. RPBE, without dispersion, has the same sign as r²SCAN+rVV10."}, {"quantity": "reaction energy", "definition": "The energy of the path's end less that of the reactants apart. It's negative where the step releases energy. The product is the minimum in which this path ends, and may not be the lowest.", "eV": {"r²SCAN+rVV10": -3.35, "HSE06-D3(BJ)": -3.36, "rev-vdW-DF2": -2.91, "RPBE": -0.32}, "agreement": "The slab's 3 methods with dispersion agree on the sign, and span 0.45 eV, or 13% of r²SCAN+rVV10's value. RPBE, without dispersion, has the same sign as r²SCAN+rVV10."}, {"quantity": "reaction energy to the lowest product found", "definition": "The same equation's energy, to the lowest product of a separate search over sites and conformers, which a learned potential proposed and DFT relaxed. No path to that product was calculated. This case's series take this value. Its route or site, before it relaxed: with the molecule's Hf brought to an O atom bonded to one Ga and one In, and its N to an In atom bonded to four O, across the bond between those. In it In63 is bonded to O76, N97, O82 and N109; O82 is bonded to Ga84, Hf94 and In63; Hf94 is bonded to O82, N121, O68, O74, N133 and N109; N97 is bonded to C98, C96 and In63.", "eV": {"r²SCAN+rVV10": -4.65, "HSE06-D3(BJ)": -4.67, "rev-vdW-DF2": -4.0, "RPBE": -0.92}, "agreement": "The slab's 3 methods with dispersion agree on the sign, and span 0.67 eV, or 14% of r²SCAN+rVV10's value. RPBE, without dispersion, has the same sign as r²SCAN+rVV10."}], "notes": ["No rate is given, since the barrier or the vibrations that were calculated don't support one.", "HSE06-D3(BJ)'s exact exchange is on VASP's coarser grid (PRECFOCK = Fast). "], "states": {"about": "All of these are r²SCAN+rVV10's, unless a key names another method. An atom's number is its place in the cell, and a bonded neighbour is any atom within about 1.3 times the sum of the covalent radii, which at a saddle can be a mere contact. Energies count from the surface before the step, with any arriving gas far away. An imaginary wavenumber is from DFT's curvature along a direction that the optimiser's model gave, so its size is roughly a lower limit. A slab's gap and edges are those of the whole thin slab at its k-points, surface states and underside included, so they aren't the material's own. Where a molecule has no bound empty level, its LUMO is a state of its box. The dipole is the whole cell's, and is positive where its positive end is on top. Bader's charges are from VASP's smooth valence density, in basins that critic2 found, and in tests lay up to 0.23 e from those of our DFT code (about 6% of Si's, and 10% of H's). ", "in_order": [{"state": "the surface before the step", "is": "a minimum", "lengths_Å": {"O69–Zn73": 1.82}, "bonded_neighbours_Å": {"O69": "Zn73 1.82, Ga84 1.87, Ga81 1.90", "Zn73": "O69 1.82, O61 1.83, O80 2.07"}, "bader_charges_e": {"O69": -1.25, "Zn73": 1.25}, "gap_eV": {"r²SCAN+rVV10": 1.92, "HSE06-D3(BJ)": 2.99}, "band_edges_from_the_vacuum_eV": {"r²SCAN+rVV10": {"highest_filled": -7.24, "lowest_empty": -5.32}, "HSE06-D3(BJ)": {"highest_filled": -8.02, "lowest_empty": -5.04}}, "dipole_e_Å": -1.21}, {"state": "the arriving gas", "is": "a molecule of HfC₁₂H₃₂N₄", "lengths_Å": {"Hf94–N97": 2.04}, "bonded_neighbours_Å": {"Hf94": "N109 2.03, N97 2.04, N133 2.05, N121 2.05", "N97": "C98 1.45, C96 1.45, Hf94 2.04"}, "bader_charges_e": {"Hf94": 2.32, "N97": -1.31}, "homo_lumo_gap_eV": {"r²SCAN+rVV10": 4.3, "HSE06-D3(BJ)": 4.78}}, {"state": "the adsorbed complex", "is": "a minimum off the path, the lowest that was found with the gas whole, which may lie at another site", "energy_eV": -4.07, "lengths_Å": {"Hf94–N97": 2.03, "Hf94–O66": 1.96, "N109–Ga81": 1.94}, "bonded_neighbours_Å": {"O66": "Ga83 1.79, Hf94 1.96", "Ga81": "O67 1.80, O79 1.88, O69 1.88, N109 1.94", "Hf94": "O66 1.96, N97 2.03, N133 2.10, N121 2.27, N109 2.41", "N97": "C98 1.46, C96 1.46, Hf94 2.03", "N109": "C110 1.48, C108 1.50, Ga81 1.94, Hf94 2.41"}, "bader_charges_e": {"O66": -1.25, "Ga81": 1.83, "Hf94": 2.41, "N97": -1.29, "N109": -1.25, "sum over the atoms from the gas": 0.26}, "gap_eV": {"r²SCAN+rVV10": 0.87, "HSE06-D3(BJ)": 1.74}, "dipole_e_Å": -0.34, "other_bonds_since_the_reactants": "Zn62–N121, O66–Hf94 and Ga81–N109 formed, and O66–Ga81 parted"}, {"state": "the path's start", "is": "a minimum", "energy_eV": -3.76, "lengths_Å": {"Hf94–O69": 3.45, "N97–Zn73": 2.16, "Hf94–N97": 2.23, "O69–Zn73": 1.88}, "other_bonds_since_the_reactants": "Zn62–N133, O66–Hf94, Ga81–N109 and Hf94–H104 formed, and O66–Ga81 and Hf94–N109 parted"}, {"state": "the saddle", "is": "a saddle", "energy_eV": -3.13, "lengths_Å": {"Hf94–O69": 2.1, "N97–Zn73": 1.85, "Hf94–N97": 3.41, "O69–Zn73": 2.82}, "angles_deg": {"N97–Hf94–O69": 63, "Zn73–O69–Hf94": 99, "Hf94–N97–Zn73": 86, "O69–Zn73–N97": 80}, "bonded_neighbours_Å": {"O69": "Ga84 1.92, Ga81 2.03, Hf94 2.10", "Zn73": "O61 1.78, N97 1.85", "Hf94": "O66 1.92, O69 2.10, N121 2.03, N133 2.26, N109 2.49", "N97": "C98 1.46, C96 1.48, Zn73 1.85"}, "bader_charges_e": {"O69": -1.31, "Zn73": 1.09, "Hf94": 2.45, "N97": -1.17, "sum over the atoms from the gas": 0.43}, "gap_eV": {"r²SCAN+rVV10": 1.36, "HSE06-D3(BJ)": 2.23}, "dipole_e_Å": -0.17, "other_bonds_since_the_reactants": "Zn62–N133, O66–Hf94 and Ga81–N109 formed, and O66–Ga81, Zn73–O80 and Hf94–N109 parted"}, {"state": "the path's end", "is": "a minimum", "energy_eV": -3.35, "lengths_Å": {"Hf94–O69": 2.06, "N97–Zn73": 1.8, "Hf94–N97": 4.98, "O69–Zn73": 4.07}, "bonded_neighbours_Å": {"O69": "Ga84 1.91, Ga81 2.03, Hf94 2.06", "Zn73": "O61 1.76, N97 1.80", "Hf94": "O66 1.93, O69 2.06, N121 2.01, N133 2.22, N109 2.42", "N97": "C98 1.45, C96 1.46, Zn73 1.80"}, "bader_charges_e": {"O69": -1.3, "Zn73": 1.09, "Hf94": 2.44, "N97": -1.21, "sum over the atoms from the gas": 0.4}, "gap_eV": {"r²SCAN+rVV10": 0.97, "HSE06-D3(BJ)": 1.88}, "dipole_e_Å": -0.2, "other_bonds_since_the_reactants": "Zn62–N133, O66–Hf94 and Ga81–N109 formed, and O66–Ga81 and Zn73–O80 parted"}]}, "structures": {"about": "Positions in Å of the reacting groups and the atoms that hold them, with the vacuum along +z. The slab is periodic in its plane, so two bonded atoms may be printed a cell apart. The minima and saddles are r²SCAN+rVV10's.", "the path's start": "O61 13.40 8.75 15.76; Zn62 9.46 11.02 15.90; O66 7.60 9.13 17.14; O69 10.54 6.78 16.31; Zn73 11.63 8.31 16.28; O80 10.68 9.65 14.97; Ga81 8.66 6.62 16.21; Ga84 10.88 5.00 16.02; Hf94 9.03 9.05 18.42; C95 12.70 10.08 20.03; C96 12.53 9.49 18.63; N97 11.24 8.81 18.35; C98 11.21 7.56 19.13; H99 11.91 10.80 20.26; H100 12.70 9.31 20.81; H101 13.65 10.60 20.08; H102 13.35 8.78 18.45; H103 12.69 10.28 17.89; H104 10.17 7.23 19.34; H105 11.68 6.71 18.62; H106 11.66 7.69 20.11; C107 5.96 5.68 17.29; C108 6.66 6.66 18.23; N109 8.14 6.70 18.07; C110 8.69 5.52 18.78; H111 6.35 4.66 17.36; H112 6.06 6.01 16.24; H113 4.89 5.62 17.50; H114 6.27 7.66 18.05; H115 6.45 6.39 19.27; H116 8.62 5.69 19.87; H117 9.74 5.33 18.53; H118 8.14 4.61 18.55; C119 9.10 10.75 22.08; C120 9.19 9.39 21.39; N121 8.26 9.21 20.28; C122 6.87 9.23 20.68; H123 8.13 10.89 22.56; H124 9.25 11.56 21.36; H125 9.86 10.83 22.86; H126 10.21 9.26 21.01; H127 9.03 8.59 22.13; H128 6.23 8.97 19.83; H129 6.55 10.22 21.04; H130 6.68 8.50 21.48; C131 6.66 11.74 17.84; C132 8.09 12.14 18.17; N133 9.23 11.20 17.92; C134 10.40 11.97 18.37; H135 6.02 12.60 18.06; H136 6.32 10.88 18.42; H137 6.54 11.52 16.78; H138 8.14 12.41 19.24; H139 8.31 13.07 17.62; H140 10.37 12.13 19.46; H141 10.44 12.96 17.90; H142 11.32 11.46 18.13", "the saddle": "O61 13.62 8.80 15.74; Zn62 9.59 10.92 15.90; O66 7.72 9.05 17.14; O69 10.22 6.97 16.85; Zn73 12.88 7.88 17.07; O80 10.70 9.61 14.87; Ga81 8.39 6.49 16.09; Ga84 10.87 5.27 16.22; Hf94 9.27 8.40 18.07; C95 13.24 8.76 20.99; C96 13.58 8.36 19.56; N97 12.50 7.62 18.86; C98 12.41 6.26 19.39; H99 12.37 9.42 21.02; H100 13.02 7.89 21.62; H101 14.08 9.28 21.44; H102 14.50 7.75 19.58; H103 13.81 9.27 19.00; H104 11.65 5.67 18.87; H105 13.35 5.70 19.30; H106 12.14 6.27 20.46; C107 5.38 5.87 17.13; C108 6.25 6.71 18.03; N109 7.70 6.47 17.87; C110 8.11 5.27 18.60; H111 5.53 4.79 17.27; H112 5.55 6.11 16.07; H113 4.31 6.04 17.32; H114 6.06 7.77 17.85; H115 6.00 6.52 19.09; H116 7.96 5.44 19.68; H117 9.17 5.04 18.44; H118 7.54 4.37 18.31; C119 9.91 8.95 22.26; C120 9.72 7.95 21.12; N121 8.85 8.42 20.05; C122 7.50 8.74 20.52; H123 8.99 9.10 22.82; H124 10.23 9.92 21.87; H125 10.67 8.59 22.95; H126 10.69 7.72 20.68; H127 9.32 7.01 21.54; H128 6.84 8.93 19.68; H129 7.49 9.62 21.17; H130 7.08 7.90 21.10; C131 7.88 11.80 18.38; C132 9.35 11.56 18.66; N133 10.02 10.51 17.84; C134 11.45 10.71 18.06; H135 7.54 12.64 18.99; H136 7.25 10.94 18.61; H137 7.70 12.06 17.33; H138 9.49 11.30 19.73; H139 9.89 12.50 18.48; H140 11.74 10.52 19.11; H141 11.75 11.74 17.82; H142 12.05 10.04 17.43", "the path's end": "O61 13.87 9.03 15.84; Zn62 9.59 10.88 15.87; O66 7.39 9.11 17.20; O69 10.06 6.98 16.89; Zn73 13.90 8.20 17.39; O80 10.76 9.61 14.85; Ga81 8.30 6.42 16.03; Ga84 10.86 5.36 16.25; Hf94 8.98 8.35 17.99; C95 13.96 8.54 21.38; C96 14.66 8.20 20.07; N97 13.78 7.60 19.09; C98 13.46 6.21 19.37; H99 13.14 9.24 21.20; H100 13.55 7.65 21.86; H101 14.66 9.00 22.09; H102 15.52 7.54 20.30; H103 15.09 9.12 19.66; H104 12.79 5.78 18.61; H105 14.35 5.56 19.42; H106 12.94 6.11 20.33; C107 5.33 5.88 16.72; C108 6.05 6.63 17.83; N109 7.51 6.44 17.77; C110 7.92 5.25 18.53; H111 5.61 4.82 16.73; H112 5.57 6.31 15.73; H113 4.24 5.89 16.83; H114 5.83 7.70 17.78; H115 5.70 6.26 18.80; H116 7.70 5.41 19.59; H117 8.99 5.06 18.43; H118 7.38 4.35 18.21; C119 10.37 8.59 21.98; C120 9.97 7.70 20.81; N121 8.89 8.24 20.00; C122 7.65 8.46 20.72; H123 9.54 8.70 22.69; H124 10.66 9.58 21.64; H125 11.21 8.15 22.52; H126 10.85 7.55 20.16; H127 9.69 6.70 21.19; H128 6.85 8.72 20.01; H129 7.72 9.27 21.45; H130 7.33 7.55 21.25; C131 8.14 11.87 18.54; C132 9.59 11.46 18.65; N133 9.97 10.32 17.77; C134 11.40 10.06 17.95; H135 7.96 12.75 19.16; H136 7.46 11.08 18.86; H137 7.86 12.13 17.51; H138 9.82 11.19 19.69; H139 10.23 12.32 18.39; H140 11.65 9.82 19.00; H141 12.02 10.93 17.66; H142 11.69 9.21 17.32"}, "notes_on_the_results": {"doubts": ["By the path's start, O66–Hf94, Ga81–N109 and Hf94–H104 formed, and Hf94–N109 parted too. The equation doesn't show that, and the energies include it.", "In the saddle the molecule comes within 2.6 Å of its periodic image, so the values are those of a crowded layer.", "At the saddle none of the step's own bonds is clearly forming or breaking: each is either well beyond a bond's length or little changed by the unstable mode, in which N97 moves most. So it's either a very loose saddle or that of another motion on the way, such as a group's turning. Values that rest on it are this path's, and a better path may lie lower."]}, "run_times": ["search for the step's paths with the learned potential PET-MAD and D3(BJ) (142 atoms): 13,134 s on 16 vCPUs (AMD EPYC).", "first guesses at the step's saddles with the learned potential PET-MAD and D3(BJ) (142 atoms): 768 s on 16 vCPUs (AMD EPYC).", "searches for saddles and their ends with a learned potential, and not DFT, 3 runs (142 atoms): 38 to 395 s each on one shared H100.", "turning groups about their bonds, with no energies: 5 s on 4 vCPUs (AMD EPYC).", "relaxations with a learned potential, and not DFT, 2 runs (142 atoms): 40 to 86 s each on one shared H100.", "checks of the proposed structures with the learned potential PET-MAD and D3(BJ), 2 runs (142 atoms): 33 to 731 s each on 8 vCPUs (AMD EPYC).", "r²SCAN+rVV10 relaxation in VASP, with the learned potential PET-MAD choosing the steps, 10 runs (93 to 142 atoms): 1,389 to 24,333 s each on 32 vCPUs (AMD EPYC, Intel Xeon).", "r²SCAN+rVV10 single point in VASP, after a rough start in RPBE, 13 runs (93 to 142 atoms): 932 to 31,526 s each on 32 vCPUs (AMD EPYC, Intel Xeon).", "r²SCAN+rVV10 relaxation of a molecule in VASP, with the learned potential PET-MAD choosing the steps, 3 runs (49 atoms): 2,325 to 3,867 s each on 8 vCPUs (AMD EPYC).", "r²SCAN+rVV10 single point of a molecule in VASP, after a rough start in RPBE (49 atoms): 405 s on 8 vCPUs (Intel Xeon).", "r²SCAN+rVV10 search for saddles and their ends in VASP, with the learned potential PET-MAD choosing the steps (142 atoms): 42,355 s on 32 vCPUs (Intel Xeon).", "search for the lowest product with the learned potential PET-MAD and D3(BJ) (142 atoms): 826 s on 16 vCPUs (AMD EPYC).", "rev-vdW-DF2 single point in VASP, after a rough start in RPBE, 3 runs (93 to 142 atoms): 994 to 7,786 s each on 16 vCPUs (AMD EPYC, Intel Xeon).", "RPBE single point in VASP, after a rough start in RPBE, 5 runs (93 to 142 atoms): 638 to 7,157 s each on 16 vCPUs (AMD EPYC, Intel Xeon).", "HSE06-D3(BJ) single point in VASP, after a rough start in RPBE, 5 runs (93 to 142 atoms): 1,122 to 4,962 s each on 32 vCPUs (AMD EPYC, Intel Xeon).", "rev-vdW-DF2 single point of a molecule in VASP, after a rough start in RPBE (49 atoms): 6,478 s on 8 vCPUs (Intel Xeon).", "RPBE single point of a molecule in VASP, after a rough start in RPBE (49 atoms): 4,252 s on 8 vCPUs (AMD EPYC).", "HSE06-D3(BJ) single point of a molecule in VASP, after a rough start in RPBE (49 atoms): 342 s on 8 vCPUs (Intel Xeon).", "a single point in VASP, with no result as it ran out of memory, 2 runs: 1,077 to 1,092 s each on 16 vCPUs (Intel Xeon).", "rev-vdW-DF2 single point in VASP, after a rough start in RPBE, 2 runs (142 atoms): 1,187 to 1,714 s each on 32 vCPUs (AMD EPYC, Intel Xeon).", "r²SCAN+rVV10 force constants by finite differences in VASP, 4 runs (93 to 142 atoms): 10,057 to 20,611 s each on 32 vCPUs (AMD EPYC, Intel Xeon).", "r²SCAN+rVV10 force constants by finite differences in VASP (49 atoms): 17,228 s on 8 vCPUs (AMD EPYC)."]}